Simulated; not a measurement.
{"material": "amorphous Nb₁O₁.₈₂N₀.₄₅ on GaN", "family": "amorphous insulators on GaN and silicon carbide", "design": {"channel": "GaN", "host": "Nb", "guest": null, "share": 0.2, "nitrogen": 0.2}, "what": "one periodic stack of amorphous Nb₁O₁.₈₂N₀.₄₅ and GaN(0001), with two interfaces", "formula": "Ga120Nb33H18N137O66", "method": "Quenched from the melt with the learned potential PET-MAD, and partly relaxed in r²SCAN with the channel's inner planes held. The barriers use this stack's line-up, HSE06 edges for the channel, and dielectric-dependent PBE0 edges for the vibrating glass. The channel is two mirrored halves, whose backs are capped with hydrogen and face each other across a gap.", "check_against_measurements": {"summary": "Barriers for holes were compared with 18 photoemission values from three groups, mostly of simple oxides on GaN. A change of insulator within one group's values was 0.63 eV off, against 1.03 eV for predicting no change, but among the metal oxides alone it was hardly better than predicting no change. Barriers for electrons failed the same check (1.6 eV off, no better than no change), and oxynitrides, the interface's own dipole and the other properties are unchecked.", "properties": {"barrier for holes": {"bar": "missed, with an error in a change of 0.63 eV, where 0.5 was allowed and predicting no change gives 1.03", "least_change_taken_as_resolved": "0.65 eV"}}, "failed": {"barrier for electrons": "an error in a change of 1.63 eV, against a bar of 0.50 and 1.60 for predicting no change"}}, "known_limit": "Against 12 measured cases on GaN and SiC, ten of this method's conduction edges were within about 0.8 eV, as often high as low. MgO's was about 3 eV too low, and that of an oxide of Al and Ti 1.5 eV too high. So a change in the barrier for electrons between insulators was no better than predicting none.", "caveats": ["By our own rule, a cell is partly crystallised if its cations' strongest Bragg peak is over half a perfect crystal's. Glassy ones have 0.15 to 0.4 of it, and some lie between.", "The hybrid's gaps of these glasses can miss those of real films by about 2 eV either way. Silica's is 9.9 eV against a measured 8.9 (Afanas'ev and Stesmans, 2000), and MgO's barriers on GaN are 2.3 eV for holes and 0.1 for electrons, against a measured 1.2 and 2.8 (Supardan and colleagues, 2019)."], "quench_ps": 13.8, "partly_crystallised": false, "strongest_bragg_peak_of_the_cations": 0.319, "barriers_ev": {"electrons": 0.552, "holes": 0.035}, "r2scan_gap_at_one_k_point_ev": 1.304, "largest_force_left_ev_angstrom": 0.097, "structure_from_learned_potential": {"lattice_angstrom": [[9.567, 5.524, 0.0], [-9.567, 5.524, 0.0], [0.0, 0.0, 50.039]], "sites_fractional": [["Ga", 0.9931, 0.502, 0.5608], ["Ga", 0.1626, 0.8335, 0.561], ["Ga", 0.0007, 0.0013, 0.5603], ["Ga", 0.1642, 0.3381, 0.5631], ["Ga", 0.3332, 0.6702, 0.5587], ["Ga", 0.3313, 0.1673, 0.5607], ["Ga", 0.4953, 0.5006, 0.5629], ["Ga", 0.6684, 0.8369, 0.5574], ["Ga", 0.4982, 0.9997, 0.5598], ["Ga", 0.6628, 0.3331, 0.561], ["Ga", 0.8222, 0.6626, 0.5618], ["Ga", 0.838, 0.1692, 0.5601], ["N", 0.1623, 0.6665, 0.548], ["N", 0.3311, 0.0003, 0.5476], ["N", 0.1665, 0.1721, 0.5488], ["N", 0.3313, 0.5012, 0.5486], ["N", 0.501, 0.8372, 0.5467], ["N", 0.4969, 0.3355, 0.5486], ["N", 0.6592, 0.6638, 0.5477], ["N", 0.8377, 0.0042, 0.5463], ["N", 0.6675, 0.1668, 0.5486], ["N", 0.827, 0.5001, 0.5477], ["N", 0.9928, 0.8289, 0.5489], ["N", 0.001, 0.339, 0.5481], ["Ga", 0.1655, 0.6665, 0.5089], ["Ga", 0.3329, 0.0001, 0.5087], ["Ga", 0.1668, 0.168, 0.5093], ["Ga", 0.3333, 0.4994, 0.5093], ["Ga", 0.5002, 0.8342, 0.508], ["Ga", 0.4997, 0.3341, 0.5093], ["Ga", 0.6655, 0.6651, 0.5088], ["Ga", 0.8347, 0.0012, 0.508], ["Ga", 0.6672, 0.1669, 0.509], ["Ga", 0.8325, 0.5001, 0.5089], ["Ga", 0.9986, 0.8322, 0.5093], ["Ga", 0.0009, 0.3344, 0.5091], ["N", 0.0, 0.5, 0.496], ["N", 0.1667, 0.8333, 0.496], ["N", 0.0, 0.0, 0.496], ["N", 0.1667, 0.3333, 0.496], ["N", 0.3333, 0.6667, 0.496], ["N", 0.3333, 0.1667, 0.496], ["N", 0.5, 0.5, 0.496], ["N", 0.6667, 0.8333, 0.496], ["N", 0.5, 0.0, 0.496], ["N", 0.6667, 0.3333, 0.496], ["N", 0.8333, 0.6667, 0.496], ["N", 0.8333, 0.1667, 0.496], ["Ga", 0.0, 0.5, 0.4569], ["Ga", 0.1667, 0.8333, 0.4569], ["Ga", 0.0, 0.0, 0.4569], ["Ga", 0.1667, 0.3333, 0.4569], ["Ga", 0.3333, 0.6667, 0.4569], ["Ga", 0.3333, 0.1667, 0.4569], ["Ga", 0.5, 0.5, 0.4569], ["Ga", 0.6667, 0.8333, 0.4569], ["Ga", 0.5, 0.0, 0.4569], ["Ga", 0.6667, 0.3333, 0.4569], ["Ga", 0.8333, 0.6667, 0.4569], ["Ga", 0.8333, 0.1667, 0.4569], ["N", 0.1667, 0.6667, 0.4441], ["N", 0.3333, 1.0, 0.4441], ["N", 0.1667, 0.1667, 0.4441], ["N", 0.3333, 0.5, 0.4441], ["N", 0.5, 0.8333, 0.4441], ["N", 0.5, 0.3333, 0.4441], ["N", 0.6667, 0.6667, 0.4441], ["N", 0.8333, 1.0, 0.4441], ["N", 0.6667, 0.1667, 0.4441], ["N", 0.8333, 0.5, 0.4441], ["N", 0.0, 0.8333, 0.4441], ["N", 1.0, 0.3333, 0.4441], ["Ga", 0.1667, 0.6667, 0.405], ["Ga", 0.3333, 1.0, 0.405], ["Ga", 0.1667, 0.1667, 0.405], ["Ga", 0.3333, 0.5, 0.405], ["Ga", 0.5, 0.8333, 0.405], ["Ga", 0.5, 0.3333, 0.405], ["Ga", 0.6667, 0.6667, 0.405], ["Ga", 0.8333, 1.0, 0.405], ["Ga", 0.6667, 0.1667, 0.405], ["Ga", 0.8333, 0.5, 0.405], ["Ga", 0.0, 0.8333, 0.405], ["Ga", 1.0, 0.3333, 0.405], ["N", 0.0, 0.5, 0.3922], ["N", 0.1667, 0.8333, 0.3922], ["N", 0.0, 0.0, 0.3922], ["N", 0.1667, 0.3333, 0.3922], ["N", 0.3333, 0.6667, 0.3922], ["N", 0.3333, 0.1667, 0.3922], ["N", 0.5, 0.5, 0.3922], ["N", 0.6667, 0.8333, 0.3922], ["N", 0.5, 0.0, 0.3922], ["N", 0.6667, 0.3333, 0.3922], ["N", 0.8333, 0.6667, 0.3922], ["N", 0.8333, 0.1667, 0.3922], ["Ga", 0.0, 0.5, 0.3531], ["Ga", 0.1667, 0.8333, 0.3531], ["Ga", 0.0, 0.0, 0.3531], ["Ga", 0.1667, 0.3333, 0.3531], ["Ga", 0.3333, 0.6667, 0.3531], ["Ga", 0.3333, 0.1667, 0.3531], ["Ga", 0.5, 0.5, 0.3531], ["Ga", 0.6667, 0.8333, 0.3531], ["Ga", 0.5, 0.0, 0.3531], ["Ga", 0.6667, 0.3333, 0.3531], ["Ga", 0.8333, 0.6667, 0.3531], ["Ga", 0.8333, 0.1667, 0.3531], ["N", 0.1667, 0.6667, 0.3403], ["N", 0.3333, 1.0, 0.3403], ["N", 0.1667, 0.1667, 0.3403], ["N", 0.3333, 0.5, 0.3403], ["N", 0.5, 0.8333, 0.3403], ["N", 0.5, 0.3333, 0.3403], ["N", 0.6667, 0.6667, 0.3403], ["N", 0.8333, 1.0, 0.3403], ["N", 0.6667, 0.1667, 0.3403], ["N", 0.8333, 0.5, 0.3403], ["N", 0.0, 0.8333, 0.3403], ["N", 1.0, 0.3333, 0.3403], ["H", 0.3333, 1.0, 0.3199], ["H", 0.1667, 0.1667, 0.3199], ["H", 0.3333, 0.5, 0.3199], ["H", 0.5, 0.8333, 0.3199], ["H", 0.6667, 0.6667, 0.3199], ["H", 0.6667, 0.1667, 0.3199], ["H", 0.8333, 0.5, 0.3199], ["H", 0.0, 0.8333, 0.3199], ["H", 1.0, 0.3333, 0.3199], ["Ga", 0.0018, 0.5018, 0.0015], ["Ga", 0.1767, 0.8397, 0.0005], ["Ga", 0.0073, 0.0038, 0.0002], ["Ga", 0.1702, 0.3368, 0.0014], ["Ga", 0.3386, 0.6699, 0.9987], ["Ga", 0.3403, 0.1761, 0.0011], ["Ga", 0.5044, 0.5086, 0.0028], ["Ga", 0.6707, 0.8363, 0.9993], ["Ga", 0.508, 0.0076, 0.9989], ["Ga", 0.6669, 0.3384, 0.9977], ["Ga", 0.8382, 0.6738, 0.0012], ["Ga", 0.8358, 0.1711, 0.0009], ["N", 0.1708, 0.6687, 0.0123], ["N", 0.3423, 0.0094, 0.0126], ["N", 0.1702, 0.1693, 0.0134], ["N", 0.3341, 0.5042, 0.0134], ["N", 0.5046, 0.8385, 0.0122], ["N", 0.5065, 0.3418, 0.013], ["N", 0.6733, 0.6744, 0.0141], ["N", 0.8392, 0.0036, 0.0119], ["N", 0.6695, 0.1742, 0.0126], ["N", 0.8335, 0.5037, 0.0123], ["N", 0.0093, 0.8392, 0.0127], ["N", 0.0031, 0.3352, 0.0134], ["Ga", 0.1677, 0.6669, 0.0517], ["Ga", 0.3352, 0.0014, 0.0517], ["Ga", 0.167, 0.1666, 0.0522], ["Ga", 0.3331, 0.501, 0.0523], ["Ga", 0.5007, 0.8341, 0.0514], ["Ga", 0.5016, 0.3343, 0.0521], ["Ga", 0.668, 0.6684, 0.0525], ["Ga", 0.8339, 0.0001, 0.0516], ["Ga", 0.6663, 0.1676, 0.0516], ["Ga", 0.8324, 0.4998, 0.0516], ["Ga", 0.0017, 0.8343, 0.052], ["Ga", 0.0002, 0.3332, 0.0523], ["N", 0.0, 0.5, 0.0647], ["N", 0.1667, 0.8333, 0.0647], ["N", 0.0, 0.0, 0.0647], ["N", 0.1667, 0.3333, 0.0647], ["N", 0.3333, 0.6667, 0.0647], ["N", 0.3333, 0.1667, 0.0647], ["N", 0.5, 0.5, 0.0647], ["N", 0.6667, 0.8333, 0.0647], ["N", 0.5, 0.0, 0.0647], ["N", 0.6667, 0.3333, 0.0647], ["N", 0.8333, 0.6667, 0.0647], ["N", 0.8333, 0.1667, 0.0647], ["Ga", 0.0, 0.5, 0.1038], ["Ga", 0.1667, 0.8333, 0.1038], ["Ga", 0.0, 0.0, 0.1038], ["Ga", 0.1667, 0.3333, 0.1038], ["Ga", 0.3333, 0.6667, 0.1038], ["Ga", 0.3333, 0.1667, 0.1038], ["Ga", 0.5, 0.5, 0.1038], ["Ga", 0.6667, 0.8333, 0.1038], ["Ga", 0.5, 0.0, 0.1038], ["Ga", 0.6667, 0.3333, 0.1038], ["Ga", 0.8333, 0.6667, 0.1038], ["Ga", 0.8333, 0.1667, 0.1038], ["N", 0.1667, 0.6667, 0.1166], ["N", 0.3333, 1.0, 0.1166], ["N", 0.1667, 0.1667, 0.1166], ["N", 0.3333, 0.5, 0.1166], ["N", 0.5, 0.8333, 0.1166], ["N", 0.5, 0.3333, 0.1166], ["N", 0.6667, 0.6667, 0.1166], ["N", 0.8333, 1.0, 0.1166], ["N", 0.6667, 0.1667, 0.1166], ["N", 0.8333, 0.5, 0.1166], ["N", 0.0, 0.8333, 0.1166], ["N", 1.0, 0.3333, 0.1166], ["Ga", 0.1667, 0.6667, 0.1557], ["Ga", 0.3333, 1.0, 0.1557], ["Ga", 0.1667, 0.1667, 0.1557], ["Ga", 0.3333, 0.5, 0.1557], ["Ga", 0.5, 0.8333, 0.1557], ["Ga", 0.5, 0.3333, 0.1557], ["Ga", 0.6667, 0.6667, 0.1557], ["Ga", 0.8333, 1.0, 0.1557], ["Ga", 0.6667, 0.1667, 0.1557], ["Ga", 0.8333, 0.5, 0.1557], ["Ga", 0.0, 0.8333, 0.1557], ["Ga", 1.0, 0.3333, 0.1557], ["N", 0.0, 0.5, 0.1685], ["N", 0.1667, 0.8333, 0.1685], ["N", 0.0, 0.0, 0.1685], ["N", 0.1667, 0.3333, 0.1685], ["N", 0.3333, 0.6667, 0.1685], ["N", 0.3333, 0.1667, 0.1685], ["N", 0.5, 0.5, 0.1685], ["N", 0.6667, 0.8333, 0.1685], ["N", 0.5, 0.0, 0.1685], ["N", 0.6667, 0.3333, 0.1685], ["N", 0.8333, 0.6667, 0.1685], ["N", 0.8333, 0.1667, 0.1685], ["Ga", 0.0, 0.5, 0.2076], ["Ga", 0.1667, 0.8333, 0.2076], ["Ga", 0.0, 0.0, 0.2076], ["Ga", 0.1667, 0.3333, 0.2076], ["Ga", 0.3333, 0.6667, 0.2076], ["Ga", 0.3333, 0.1667, 0.2076], ["Ga", 0.5, 0.5, 0.2076], ["Ga", 0.6667, 0.8333, 0.2076], ["Ga", 0.5, 0.0, 0.2076], ["Ga", 0.6667, 0.3333, 0.2076], ["Ga", 0.8333, 0.6667, 0.2076], ["Ga", 0.8333, 0.1667, 0.2076], ["N", 0.1667, 0.6667, 0.2204], ["N", 0.3333, 1.0, 0.2204], ["N", 0.1667, 0.1667, 0.2204], ["N", 0.3333, 0.5, 0.2204], ["N", 0.5, 0.8333, 0.2204], ["N", 0.5, 0.3333, 0.2204], ["N", 0.6667, 0.6667, 0.2204], ["N", 0.8333, 1.0, 0.2204], ["N", 0.6667, 0.1667, 0.2204], ["N", 0.8333, 0.5, 0.2204], ["N", 0.0, 0.8333, 0.2204], ["N", 1.0, 0.3333, 0.2204], ["H", 0.3333, 1.0, 0.2408], ["H", 0.1667, 0.1667, 0.2408], ["H", 0.3333, 0.5, 0.2408], ["H", 0.5, 0.8333, 0.2408], ["H", 0.6667, 0.6667, 0.2408], ["H", 0.6667, 0.1667, 0.2408], ["H", 0.8333, 0.5, 0.2408], ["H", 0.0, 0.8333, 0.2408], ["H", 1.0, 0.3333, 0.2408], ["O", 0.9806, 0.5288, 0.7553], ["Nb", 0.8246, 0.366, 0.9421], ["O", 0.5822, 0.2826, 0.8983], ["O", 0.8971, 0.8356, 0.6882], ["Nb", 0.1936, 0.4481, 0.8987], ["O", 0.4956, 0.4535, 0.9249], ["O", 0.6832, 0.8464, 0.9619], ["Nb", 0.3112, 0.3929, 0.6297], ["O", 0.4825, 0.9979, 0.5984], ["O", 0.0187, 0.0037, 0.5974], ["O", 0.0374, 0.6642, 0.8687], ["O", 0.8828, 0.1644, 0.596], ["Nb", 0.1179, 0.3184, 0.701], ["N", 0.3665, 0.6926, 0.9604], ["Nb", 0.0635, 0.5329, 0.8433], ["N", 0.806, 0.583, 0.6477], ["O", 0.432, 0.5655, 0.6509], ["Nb", 0.0403, 0.6728, 0.9048], ["O", 0.1457, 0.2543, 0.7935], ["N", 0.6383, 0.3078, 0.599], ["O", 0.3035, 0.1656, 0.9184], ["O", 0.8534, 0.9992, 0.9246], ["Nb", 0.5813, 0.2338, 0.731], ["Nb", 0.3607, 0.8397, 0.9435], ["O", 0.2306, 0.7028, 0.832], ["N", 0.9635, 0.0377, 0.6454], ["O", 0.8619, 0.5153, 0.9178], ["Nb", 0.2473, 0.6289, 0.67], ["O", 0.7007, 0.0441, 0.6358], ["O", 0.159, 0.6263, 0.6318], ["O", 0.5321, 0.4187, 0.648], ["Nb", 0.7116, 0.0328, 0.9361], ["O", 0.5365, 0.933, 0.8036], ["O", 0.6911, 0.7157, 0.9198], ["O", 0.6048, 0.6458, 0.6913], ["N", 0.4086, 0.8048, 0.6508], ["Nb", 0.7985, 0.4337, 0.6217], ["O", 0.9238, 0.2199, 0.6849], ["O", 0.1185, 0.6957, 0.6794], ["N", 0.8506, 0.0711, 0.7793], ["O", 0.3698, 0.5815, 0.9099], ["Nb", 0.4928, 0.2949, 0.9296], ["O", 0.8864, 0.3941, 0.8618], ["O", 0.348, 0.2159, 0.9646], ["O", 0.5913, 0.1969, 0.6503], ["N", 0.6895, 0.7797, 0.6415], ["O", 0.6547, 0.1027, 0.8617], ["Nb", 0.9469, 0.7128, 0.6708], ["Nb", 0.8385, 0.4454, 0.7836], ["O", 0.3555, 0.7195, 0.5943], ["Nb", 0.489, 0.1479, 0.6186], ["N", 0.7713, 0.2033, 0.9149], ["Nb", 0.5148, 0.6602, 0.9386], ["Nb", 0.0548, 0.418, 0.6238], ["O", 0.1272, 0.5058, 0.7054], ["O", 0.5149, 0.5645, 0.9678], ["O", 0.8125, 0.1717, 0.9641], ["O", 0.0923, 0.0227, 0.7568], ["Nb", 0.0542, 0.6218, 0.7225], ["O", 0.5239, 0.0077, 0.9609], ["Nb", 0.1519, 0.0293, 0.6258], ["Nb", 0.6439, 0.6063, 0.6274], ["N", 0.2442, 0.2112, 0.6422], ["Nb", 0.6924, 0.0834, 0.7843], ["N", 0.6549, 0.3335, 0.9582], ["Nb", 0.7387, 0.1657, 0.6688], ["Nb", 0.306, 0.8105, 0.6185], ["O", 0.2688, 0.9227, 0.7878], ["Nb", 0.2301, 0.9689, 0.7532], ["Nb", 0.8181, 0.9992, 0.6171], ["O", 0.233, 0.783, 0.9129], ["O", 0.7617, 0.6177, 0.5978], ["O", 0.3166, 0.9971, 0.6361], ["N", 0.1663, 0.4249, 0.6558], ["O", 0.8095, 0.5631, 0.8002], ["O", 0.0799, 0.1274, 0.6987], ["O", 0.7432, 0.2566, 0.7998], ["N", 0.3925, 0.1178, 0.7386], ["N", 0.7048, 0.9694, 0.6834], ["Nb", 0.7246, 0.2534, 0.8798], ["O", 0.4764, 0.4989, 0.601], ["O", 0.2309, 0.8545, 0.9651], ["O", 0.0813, 0.5069, 0.9124], ["O", 0.5414, 0.8687, 0.9224], ["O", 0.1376, 0.2709, 0.9126], ["O", 0.1753, 0.8478, 0.5977], ["O", 0.6855, 0.3703, 0.7568], ["O", 0.9706, 0.4661, 0.9654], ["O", 0.6689, 0.2009, 0.6998], ["O", 0.396, 0.6877, 0.6942], ["Nb", 0.9074, 0.0097, 0.6808], ["N", 0.9528, 0.4893, 0.5987], ["N", 0.1709, 0.8062, 0.7329], ["O", 0.6342, 0.1062, 0.7511], ["O", 0.3327, 0.1578, 0.5981], ["O", 0.1742, 0.3179, 0.9645], ["N", 0.8706, 0.3355, 0.6432], ["O", 0.8519, 0.7192, 0.9653], ["O", 0.3743, 0.0061, 0.8409], ["O", 0.0796, 0.2925, 0.7376], ["O", 0.7081, 0.8591, 0.5929], ["Nb", 0.3545, 0.8866, 0.8173], ["O", 0.8972, 0.6065, 0.706], ["Nb", 0.1776, 0.182, 0.9436], ["Nb", 0.5616, 0.7895, 0.6693], ["Nb", 0.858, 0.8298, 0.9372], ["O", 0.1661, 0.4566, 0.8614], ["O", 0.0365, 0.0147, 0.9609], ["O", 0.9866, 0.8076, 0.9151], ["O", 0.0566, 0.8588, 0.6466], ["Nb", 0.0407, 0.1598, 0.7674], ["N", 0.1742, 0.3734, 0.6016], ["Nb", 0.4994, 0.4611, 0.6847], ["O", 0.3144, 0.3896, 0.6985], ["O", 0.9992, 0.4733, 0.8103], ["O", 0.5612, 0.37, 0.707]]}, "structure_after_r2scan": {"lattice_angstrom": [[9.567, 5.524, 0.0], [-9.567, 5.524, 0.0], [0.0, 0.0, 50.039]], "sites_fractional": [["Ga", 0.9922, 0.496, 0.5624], ["Ga", 0.1639, 0.8323, 0.5622], ["Ga", 0.0006, 0.9981, 0.5601], ["Ga", 0.1652, 0.3352, 0.5626], ["Ga", 0.334, 0.6699, 0.5587], ["Ga", 0.332, 0.1673, 0.5614], ["Ga", 0.4967, 0.4981, 0.5614], ["Ga", 0.6664, 0.8333, 0.5568], ["Ga", 0.4985, 0.9996, 0.5621], ["Ga", 0.6628, 0.3299, 0.5612], ["Ga", 0.8246, 0.6621, 0.5606], ["Ga", 0.8369, 0.1634, 0.5604], ["N", 0.1606, 0.6637, 0.5488], ["N", 0.3316, 0.9998, 0.5485], ["N", 0.1661, 0.1686, 0.5487], ["N", 0.3318, 0.5006, 0.5483], ["N", 0.5007, 0.8378, 0.5468], ["N", 0.4976, 0.3324, 0.548], ["N", 0.6603, 0.6621, 0.5469], ["N", 0.8374, 0.9998, 0.5462], ["N", 0.6678, 0.1637, 0.5489], ["N", 0.8284, 0.4972, 0.5481], ["N", 0.9958, 0.8279, 0.5486], ["N", 0.0, 0.3342, 0.5484], ["Ga", 0.1647, 0.6661, 0.5094], ["Ga", 0.3333, 0.0001, 0.5095], ["Ga", 0.1669, 0.1676, 0.5094], ["Ga", 0.3332, 0.4995, 0.5092], ["Ga", 0.5001, 0.8349, 0.5083], ["Ga", 0.4997, 0.3333, 0.5092], ["Ga", 0.6656, 0.6651, 0.5084], ["Ga", 0.8348, 0.0009, 0.5081], ["Ga", 0.6667, 0.1659, 0.5095], ["Ga", 0.8329, 0.4994, 0.5092], ["Ga", 0.9995, 0.8323, 0.5093], ["Ga", 0.0006, 0.3339, 0.5094], ["N", 0.0, 0.5, 0.496], ["N", 0.1667, 0.8333, 0.496], ["N", 0.0, 0.0, 0.496], ["N", 0.1667, 0.3333, 0.496], ["N", 0.3333, 0.6667, 0.496], ["N", 0.3333, 0.1667, 0.496], ["N", 0.5, 0.5, 0.496], ["N", 0.6667, 0.8333, 0.496], ["N", 0.5, 0.0, 0.496], ["N", 0.6667, 0.3333, 0.496], ["N", 0.8333, 0.6667, 0.496], ["N", 0.8333, 0.1667, 0.496], ["Ga", 0.0, 0.5, 0.4569], ["Ga", 0.1667, 0.8333, 0.4569], ["Ga", 0.0, 0.0, 0.4569], ["Ga", 0.1667, 0.3333, 0.4569], ["Ga", 0.3333, 0.6667, 0.4569], ["Ga", 0.3333, 0.1667, 0.4569], ["Ga", 0.5, 0.5, 0.4569], ["Ga", 0.6667, 0.8333, 0.4569], ["Ga", 0.5, 0.0, 0.4569], ["Ga", 0.6667, 0.3333, 0.4569], ["Ga", 0.8333, 0.6667, 0.4569], ["Ga", 0.8333, 0.1667, 0.4569], ["N", 0.1667, 0.6667, 0.4441], ["N", 0.3333, 1.0, 0.4441], ["N", 0.1667, 0.1667, 0.4441], ["N", 0.3333, 0.5, 0.4441], ["N", 0.5, 0.8333, 0.4441], ["N", 0.5, 0.3333, 0.4441], ["N", 0.6667, 0.6667, 0.4441], ["N", 0.8333, 1.0, 0.4441], ["N", 0.6667, 0.1667, 0.4441], ["N", 0.8333, 0.5, 0.4441], ["N", 0.0, 0.8333, 0.4441], ["N", 1.0, 0.3333, 0.4441], ["Ga", 0.1667, 0.6667, 0.405], ["Ga", 0.3333, 1.0, 0.405], ["Ga", 0.1667, 0.1667, 0.405], ["Ga", 0.3333, 0.5, 0.405], ["Ga", 0.5, 0.8333, 0.405], ["Ga", 0.5, 0.3333, 0.405], ["Ga", 0.6667, 0.6667, 0.405], ["Ga", 0.8333, 1.0, 0.405], ["Ga", 0.6667, 0.1667, 0.405], ["Ga", 0.8333, 0.5, 0.405], ["Ga", 0.0, 0.8333, 0.405], ["Ga", 1.0, 0.3333, 0.405], ["N", 0.0, 0.5, 0.3922], ["N", 0.1667, 0.8333, 0.3922], ["N", 0.0, 0.0, 0.3922], ["N", 0.1667, 0.3333, 0.3922], ["N", 0.3333, 0.6667, 0.3922], ["N", 0.3333, 0.1667, 0.3922], ["N", 0.5, 0.5, 0.3922], ["N", 0.6667, 0.8333, 0.3922], ["N", 0.5, 0.0, 0.3922], ["N", 0.6667, 0.3333, 0.3922], ["N", 0.8333, 0.6667, 0.3922], ["N", 0.8333, 0.1667, 0.3922], ["Ga", 0.0, 0.5, 0.3531], ["Ga", 0.1667, 0.8333, 0.3531], ["Ga", 0.0, 0.0, 0.3531], ["Ga", 0.1667, 0.3333, 0.3531], ["Ga", 0.3333, 0.6667, 0.3531], ["Ga", 0.3333, 0.1667, 0.3531], ["Ga", 0.5, 0.5, 0.3531], ["Ga", 0.6667, 0.8333, 0.3531], ["Ga", 0.5, 0.0, 0.3531], ["Ga", 0.6667, 0.3333, 0.3531], ["Ga", 0.8333, 0.6667, 0.3531], ["Ga", 0.8333, 0.1667, 0.3531], ["N", 0.1667, 0.6667, 0.3403], ["N", 0.3333, 1.0, 0.3403], ["N", 0.1667, 0.1667, 0.3403], ["N", 0.3333, 0.5, 0.3403], ["N", 0.5, 0.8333, 0.3403], ["N", 0.5, 0.3333, 0.3403], ["N", 0.6667, 0.6667, 0.3403], ["N", 0.8333, 1.0, 0.3403], ["N", 0.6667, 0.1667, 0.3403], ["N", 0.8333, 0.5, 0.3403], ["N", 0.0, 0.8333, 0.3403], ["N", 1.0, 0.3333, 0.3403], ["H", 0.3333, 1.0, 0.3199], ["H", 0.1667, 0.1667, 0.3199], ["H", 0.3333, 0.5, 0.3199], ["H", 0.5, 0.8333, 0.3199], ["H", 0.6667, 0.6667, 0.3199], ["H", 0.6667, 0.1667, 0.3199], ["H", 0.8333, 0.5, 0.3199], ["H", 0.0, 0.8333, 0.3199], ["H", 1.0, 0.3333, 0.3199], ["Ga", 0.9979, 0.4973, 0.0008], ["Ga", 0.1743, 0.8361, 0.0002], ["Ga", 0.0041, 0.9994, 0.9999], ["Ga", 0.1676, 0.3324, 0.001], ["Ga", 0.3353, 0.6656, 0.9987], ["Ga", 0.3373, 0.1727, 0.0011], ["Ga", 0.502, 0.5051, 0.0025], ["Ga", 0.6675, 0.832, 0.9992], ["Ga", 0.5048, 0.0028, 0.9985], ["Ga", 0.6635, 0.3337, 0.9976], ["Ga", 0.835, 0.6696, 0.0011], ["Ga", 0.833, 0.167, 0.0006], ["N", 0.1672, 0.6645, 0.0122], ["N", 0.3401, 0.0059, 0.0124], ["N", 0.1671, 0.1651, 0.0134], ["N", 0.3315, 0.5, 0.0133], ["N", 0.5018, 0.8346, 0.0122], ["N", 0.5037, 0.3385, 0.013], ["N", 0.6704, 0.6708, 0.014], ["N", 0.8366, 0.9999, 0.0118], ["N", 0.6668, 0.1697, 0.0125], ["N", 0.8307, 0.4998, 0.0123], ["N", 0.0067, 0.8353, 0.0126], ["N", 0.0007, 0.3316, 0.0131], ["Ga", 0.1671, 0.6662, 0.0515], ["Ga", 0.335, 0.001, 0.0516], ["Ga", 0.1665, 0.1662, 0.0522], ["Ga", 0.3326, 0.5004, 0.0522], ["Ga", 0.5004, 0.8338, 0.0513], ["Ga", 0.5013, 0.334, 0.052], ["Ga", 0.6675, 0.668, 0.0524], ["Ga", 0.8336, 0.9997, 0.0514], ["Ga", 0.6659, 0.167, 0.0515], ["Ga", 0.8321, 0.4993, 0.0515], ["Ga", 0.0013, 0.8339, 0.0518], ["Ga", 0.0, 0.3329, 0.052], ["N", 0.0, 0.5, 0.0647], ["N", 0.1667, 0.8333, 0.0647], ["N", 0.0, 0.0, 0.0647], ["N", 0.1667, 0.3333, 0.0647], ["N", 0.3333, 0.6667, 0.0647], ["N", 0.3333, 0.1667, 0.0647], ["N", 0.5, 0.5, 0.0647], ["N", 0.6667, 0.8333, 0.0647], ["N", 0.5, 0.0, 0.0647], ["N", 0.6667, 0.3333, 0.0647], ["N", 0.8333, 0.6667, 0.0647], ["N", 0.8333, 0.1667, 0.0647], ["Ga", 0.0, 0.5, 0.1038], ["Ga", 0.1667, 0.8333, 0.1038], ["Ga", 0.0, 0.0, 0.1038], ["Ga", 0.1667, 0.3333, 0.1038], ["Ga", 0.3333, 0.6667, 0.1038], ["Ga", 0.3333, 0.1667, 0.1038], ["Ga", 0.5, 0.5, 0.1038], ["Ga", 0.6667, 0.8333, 0.1038], ["Ga", 0.5, 0.0, 0.1038], ["Ga", 0.6667, 0.3333, 0.1038], ["Ga", 0.8333, 0.6667, 0.1038], ["Ga", 0.8333, 0.1667, 0.1038], ["N", 0.1667, 0.6667, 0.1166], ["N", 0.3333, 1.0, 0.1166], ["N", 0.1667, 0.1667, 0.1166], ["N", 0.3333, 0.5, 0.1166], ["N", 0.5, 0.8333, 0.1166], ["N", 0.5, 0.3333, 0.1166], ["N", 0.6667, 0.6667, 0.1166], ["N", 0.8333, 1.0, 0.1166], ["N", 0.6667, 0.1667, 0.1166], ["N", 0.8333, 0.5, 0.1166], ["N", 0.0, 0.8333, 0.1166], ["N", 1.0, 0.3333, 0.1166], ["Ga", 0.1667, 0.6667, 0.1557], ["Ga", 0.3333, 1.0, 0.1557], ["Ga", 0.1667, 0.1667, 0.1557], ["Ga", 0.3333, 0.5, 0.1557], ["Ga", 0.5, 0.8333, 0.1557], ["Ga", 0.5, 0.3333, 0.1557], ["Ga", 0.6667, 0.6667, 0.1557], ["Ga", 0.8333, 1.0, 0.1557], ["Ga", 0.6667, 0.1667, 0.1557], ["Ga", 0.8333, 0.5, 0.1557], ["Ga", 0.0, 0.8333, 0.1557], ["Ga", 1.0, 0.3333, 0.1557], ["N", 0.0, 0.5, 0.1685], ["N", 0.1667, 0.8333, 0.1685], ["N", 0.0, 0.0, 0.1685], ["N", 0.1667, 0.3333, 0.1685], ["N", 0.3333, 0.6667, 0.1685], ["N", 0.3333, 0.1667, 0.1685], ["N", 0.5, 0.5, 0.1685], ["N", 0.6667, 0.8333, 0.1685], ["N", 0.5, 0.0, 0.1685], ["N", 0.6667, 0.3333, 0.1685], ["N", 0.8333, 0.6667, 0.1685], ["N", 0.8333, 0.1667, 0.1685], ["Ga", 0.0, 0.5, 0.2076], ["Ga", 0.1667, 0.8333, 0.2076], ["Ga", 0.0, 0.0, 0.2076], ["Ga", 0.1667, 0.3333, 0.2076], ["Ga", 0.3333, 0.6667, 0.2076], ["Ga", 0.3333, 0.1667, 0.2076], ["Ga", 0.5, 0.5, 0.2076], ["Ga", 0.6667, 0.8333, 0.2076], ["Ga", 0.5, 0.0, 0.2076], ["Ga", 0.6667, 0.3333, 0.2076], ["Ga", 0.8333, 0.6667, 0.2076], ["Ga", 0.8333, 0.1667, 0.2076], ["N", 0.1667, 0.6667, 0.2204], ["N", 0.3333, 1.0, 0.2204], ["N", 0.1667, 0.1667, 0.2204], ["N", 0.3333, 0.5, 0.2204], ["N", 0.5, 0.8333, 0.2204], ["N", 0.5, 0.3333, 0.2204], ["N", 0.6667, 0.6667, 0.2204], ["N", 0.8333, 1.0, 0.2204], ["N", 0.6667, 0.1667, 0.2204], ["N", 0.8333, 0.5, 0.2204], ["N", 0.0, 0.8333, 0.2204], ["N", 1.0, 0.3333, 0.2204], ["H", 0.3333, 1.0, 0.2408], ["H", 0.1667, 0.1667, 0.2408], ["H", 0.3333, 0.5, 0.2408], ["H", 0.5, 0.8333, 0.2408], ["H", 0.6667, 0.6667, 0.2408], ["H", 0.6667, 0.1667, 0.2408], ["H", 0.8333, 0.5, 0.2408], ["H", 0.0, 0.8333, 0.2408], ["H", 1.0, 0.3333, 0.2408], ["O", 0.9648, 0.4836, 0.7542], ["Nb", 0.8129, 0.3482, 0.9421], ["O", 0.5682, 0.264, 0.8989], ["O", 0.8985, 0.7992, 0.6887], ["Nb", 0.1806, 0.4269, 0.8981], ["O", 0.4783, 0.4345, 0.9243], ["O", 0.6765, 0.835, 0.962], ["Nb", 0.3151, 0.3538, 0.6269], ["O", 0.4763, 0.0036, 0.5998], ["O", 0.007, 0.9854, 0.5974], ["O", 0.0223, 0.6385, 0.8684], ["O", 0.8713, 0.1406, 0.5961], ["Nb", 0.1235, 0.2922, 0.7009], ["N", 0.3539, 0.6775, 0.9605], ["Nb", 0.0461, 0.5022, 0.842], ["N", 0.7962, 0.543, 0.6465], ["O", 0.4394, 0.5206, 0.6488], ["Nb", 0.0244, 0.6489, 0.904], ["O", 0.1277, 0.22, 0.794], ["N", 0.6351, 0.298, 0.5985], ["O", 0.2914, 0.1435, 0.9192], ["O", 0.8429, 0.9821, 0.9244], ["Nb", 0.5683, 0.1921, 0.728], ["Nb", 0.3496, 0.8235, 0.943], ["O", 0.2087, 0.6689, 0.8303], ["N", 0.9544, 0.9963, 0.6462], ["O", 0.8462, 0.4911, 0.9166], ["Nb", 0.2489, 0.6095, 0.67], ["O", 0.7009, 0.0156, 0.6375], ["O", 0.1709, 0.6192, 0.6322], ["O", 0.5038, 0.35, 0.6424], ["Nb", 0.7007, 0.0162, 0.9365], ["O", 0.5227, 0.8984, 0.8039], ["O", 0.6772, 0.6983, 0.9197], ["O", 0.606, 0.603, 0.6883], ["N", 0.4182, 0.7872, 0.6505], ["Nb", 0.7961, 0.388, 0.6243], ["O", 0.9281, 0.1891, 0.686], ["O", 0.1175, 0.6709, 0.6798], ["N", 0.838, 0.041, 0.7771], ["O", 0.3556, 0.5649, 0.9099], ["Nb", 0.4808, 0.2788, 0.9299], ["O", 0.8689, 0.3672, 0.8615], ["O", 0.3405, 0.2061, 0.9647], ["O", 0.623, 0.1984, 0.6476], ["N", 0.6859, 0.7481, 0.6394], ["O", 0.6349, 0.0799, 0.8625], ["Nb", 0.9408, 0.6755, 0.6704], ["Nb", 0.816, 0.4053, 0.7809], ["O", 0.3559, 0.7249, 0.5937], ["Nb", 0.4859, 0.1676, 0.6222], ["N", 0.7562, 0.1825, 0.9152], ["Nb", 0.5021, 0.6431, 0.9378], ["Nb", 0.0737, 0.4153, 0.6244], ["O", 0.1327, 0.4824, 0.7056], ["O", 0.5068, 0.5506, 0.9672], ["O", 0.8057, 0.1598, 0.9639], ["O", 0.0829, 0.9916, 0.7565], ["Nb", 0.0432, 0.5814, 0.7221], ["O", 0.5156, 0.9934, 0.9607], ["Nb", 0.1373, 0.997, 0.6263], ["Nb", 0.6477, 0.5781, 0.6248], ["N", 0.2236, 0.1776, 0.6433], ["Nb", 0.6757, 0.0455, 0.7831], ["N", 0.6456, 0.32, 0.9585], ["Nb", 0.751, 0.1385, 0.6683], ["Nb", 0.3231, 0.8194, 0.6199], ["O", 0.2653, 0.897, 0.786], ["Nb", 0.218, 0.9362, 0.7516], ["Nb", 0.8183, 0.9764, 0.6161], ["O", 0.2161, 0.758, 0.9133], ["O", 0.77, 0.631, 0.5962], ["O", 0.3241, 0.9943, 0.6375], ["N", 0.1732, 0.4094, 0.6565], ["O", 0.793, 0.5277, 0.7974], ["O", 0.0882, 0.1021, 0.699], ["O", 0.7255, 0.2197, 0.798], ["N", 0.3781, 0.0807, 0.7351], ["N", 0.7125, 0.9325, 0.6844], ["Nb", 0.708, 0.2325, 0.8799], ["O", 0.4824, 0.4839, 0.5987], ["O", 0.2255, 0.8457, 0.9649], ["O", 0.0654, 0.4823, 0.9119], ["O", 0.5298, 0.8511, 0.9226], ["O", 0.1271, 0.2508, 0.9124], ["O", 0.1764, 0.85, 0.5991], ["O", 0.6676, 0.3318, 0.7539], ["O", 0.9593, 0.4551, 0.9651], ["O", 0.6566, 0.1515, 0.698], ["O", 0.4018, 0.6568, 0.6923], ["Nb", 0.9128, 0.9768, 0.6822], ["N", 0.9481, 0.464, 0.6], ["N", 0.15, 0.7668, 0.7328], ["O", 0.6145, 0.0664, 0.7501], ["O", 0.3285, 0.1738, 0.599], ["O", 0.1657, 0.3045, 0.9644], ["N", 0.8884, 0.3073, 0.6446], ["O", 0.8422, 0.7056, 0.9651], ["O", 0.3575, 0.9717, 0.84], ["O", 0.0806, 0.2665, 0.7373], ["O", 0.6938, 0.8467, 0.5925], ["Nb", 0.3409, 0.8545, 0.8162], ["O", 0.8865, 0.5568, 0.7036], ["Nb", 0.1682, 0.1676, 0.9435], ["Nb", 0.569, 0.7623, 0.6683], ["Nb", 0.8468, 0.814, 0.9367], ["O", 0.1521, 0.4297, 0.8613], ["O", 0.0264, 0.0006, 0.961], ["O", 0.9677, 0.784, 0.9144], ["O", 0.0541, 0.8254, 0.6466], ["Nb", 0.0316, 0.13, 0.7667], ["N", 0.1781, 0.3598, 0.6008], ["Nb", 0.4929, 0.4208, 0.6812], ["O", 0.3198, 0.3635, 0.6984], ["O", 0.9792, 0.4357, 0.8101], ["O", 0.5536, 0.3231, 0.7019]]}, "definitions": "The barrier for holes is the channel's valence edge less the insulator's, and that for electrons is the insulator's conduction edge less the channel's. By our own rule, the glass's valence edge passes over one filled level for every 20 anions, which in oxides usually puts it 0.2 to 0.7 eV under the highest, and with nitrogen can put it further. Its conduction edge passes over up to as many empty levels that are spread over fewer than ten atoms.", "run_times": ["r²SCAN and HSE06 on the channel's crystal (4 atoms): 11 s on 16 vCPUs (Intel Xeon).", "melt, quench and vibrations of the glass with PET-MAD, 6 runs (101 atoms): 862 to 1,415 s each on 4 vCPUs (AMD EPYC, Intel Xeon).", "r²SCAN relaxation of the glass in the DFT code, 6 runs (101 atoms): 266 to 658 s each on 16 vCPUs (AMD EPYC).", "levels of the glass in the DFT code, once with HSE06 and twice with dielectric-dependent PBE0, 6 runs (101 atoms): 251 to 495 s each on 16 vCPUs (AMD EPYC, Intel Xeon).", "melt and quench of the insulator on the channel with PET-MAD, 10 runs (284 atoms): 994 to 1,661 s each on 16 vCPUs (AMD EPYC, Intel Xeon).", "r²SCAN relaxation of the stack in the DFT code, 10 runs (374 atoms): 409 to 1,223 s each on 16 vCPUs (AMD EPYC, Intel Xeon)."]}